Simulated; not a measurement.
{"subject": "Segregation of B to the coincidence interface of Cu(111) with N-terminated WC-type TaN(0001)", "series": ["Guests at the coincidence interface of Cu(111) with N-terminated WC-type TaN(0001), in which the guest changes", "B at the interfaces of Cu (fcc), in which the other material or the faces that meet changes"], "method": "Plane-wave PAW r²SCAN, at a cutoff of 510 eV, with no spin–orbit coupling, zero-point energy or entropy. The periodic cell has 147 sites and one guest for every 0.66 nm² of the interface, 8.8 Å from its images. Its size is fixed, and its second interface, whose atoms are held, is 14.0 Å away across the Cu. The learned potential PET-MAD proposed forms at the interface from 50 starts. r²SCAN relaxed 7 of those forms, mostly the likeliest to be lowest. The perfect crystal, in a cell of 108 sites, was searched likewise. The starts had the guest both on sites and in holes, and an atom that it replaces goes to the perfect crystal. A guest beside a vacancy wasn't tried, and a large one may lie lower there. Nor was it tried on the sites of the TaN or inside that, where it may lie lower. Relaxations ran to 0.015 eV/Å, looser than the program's default, on 6 k-points with a Gaussian smearing of 0.25 eV. Each energy is a single point on 35 k-points, at a smearing of 0.15 eV, with a search for lower electronic states, extrapolated to no smearing. In those the program solves a few k-points and interpolates to the rest, which isn't its default, and the search's trials take a coarser mesh. The other cells' meshes are about as dense. The other methods are such single points on r²SCAN's lowest structures, scaled to their own volume of Cu: PBEsol (480 eV, lengths × 0.9964) and RPBE (480 eV, lengths × 1.0269). Neighbours are an element's atoms up to 1.25 times as far as its nearest. A segregation energy is a form's energy less that of the guest's lowest form in the perfect crystal, so a negative one means that the interface binds it. Whether the guest would dissolve or precipitate isn't tested.", "known_errors": "In our tests on 6 cases at interfaces, twice the area moved the lowest segregation energy by 0.04 eV on average (8% of the mean size, and at most 0.11 eV), and the change in the work of separation by 0.07 eV on average (8% of the mean size, and at most 0.18 eV). Harder searches on other potentials found a form over 0.05 eV lower, in the bulk or at the interface, in none of 20 random cases, and on the faces in 4 of 20. None of those tests had a compound wire or SiO2. ", "lab_check": "Too few measurements could be compared to pass or fail our segregation energies at interfaces. Against the only one, a loosely measured enthalpy at Al's interface with Al₂O₃, r²SCAN bound the guest too weakly, by 57% of the measured size.", "clean_interface": {"method": "r²SCAN", "surface_cells_of_wire_and_partner": [4, 3], "angle_between_their_shortest_lattice_vectors_deg": 30.0, "wire_strain_percent": 0, "partner_principal_strains_percent": [-0.6, -0.6], "wire_thickness_A": 14.0, "partner_thickness_A": 9.9, "wire_atoms_in_a_full_layer": 12, "wire_atoms_added_at_the_interface": 0, "wires_outer_layers": [{"atoms": 12, "spacing_from_the_partners_first_layer_A": 1.65}], "pairs_across_the_interface": {"Cu-N": {"shortest_A": 1.88, "within_2.44_A": {"pairs_per_nm2": 31.6, "mean_A": 2.1}}, "Cu-Ta": {"shortest_A": 2.92, "within_3.62_A": {"pairs_per_nm2": 40.6, "mean_A": 3.34}}}, "work_of_parting_one_layer_within_the_wire_J_m2": 3.32, "found_by": "learned potentials' searches over translations and the number of the wire's atoms, with the lowest forms relaxed in r²SCAN. The orientation and termination were chosen, and the interface was kept sharp."}, "in_the_perfect_crystal": [{"form": "interstitial", "r²SCAN": {"nearest_site_of_the_clean_cell_A": 1.79, "guest_to_neighbours_A": {"Cu": [1.94, 1.94, 1.94, 1.94, 1.94, 1.94]}, "guest_Voronoi_volume_A3": 7.3, "largest_move_of_the_host_A": 0.15, "guest_Bader_charge_e": -0.24}}, {"form": "in place of Cu", "r²SCAN": {"site_without_the_guest": {"neighbours": "12 Cu at a mean 2.53 Å", "Voronoi_volume_A3": 11.4}, "guest_to_neighbours_A": {"Cu": [2.46, 2.46, 2.46, 2.46, 2.46, 2.46, 2.46, 2.46, 2.47, 2.47, 2.47, 2.47]}, "guest_Voronoi_volume_A3": 10.6, "largest_move_of_the_host_A": 0.07, "guest_Bader_charge_e": -0.37, "above_the_lowest_eV": 0.14}}], "at_the_interface": [{"form": "off its site, 0.5 Å from the plane, towards the TaN, with one Cu site left empty 1.5 Å away", "such_places_per_nm2": 13.55, "r²SCAN": {"site_without_the_guest": {"neighbours": "2 N at a mean 2.13 Å, 9 Cu at a mean 2.54 Å and 3 Ta at a mean 3.39 Å", "Voronoi_volume_A3": 10.9}, "guest_off_that_site_A": 1.5, "guest_to_neighbours_A": {"N": [1.5, 1.5, 1.54]}, "guest_Voronoi_volume_A3": 7.9, "largest_move_of_the_host_A": 0.25, "guest_Bader_charge_e": 2.01, "segregation_energy_eV": -1.67}}, {"form": "in place of Cu, 1.0 Å from the plane (the tightest site)", "such_places_per_nm2": 4.52, "r²SCAN": {"site_without_the_guest": {"neighbours": "1 N at a mean 1.88 Å and 9 Cu at a mean 2.50 Å", "Voronoi_volume_A3": 10.5}, "guest_to_neighbours_A": {"N": [1.43]}, "guest_Voronoi_volume_A3": 9.1, "largest_move_of_the_host_A": 0.21, "guest_Bader_charge_e": 0.67, "segregation_energy_eV": -1.49}}, {"form": "interstitial, 0.5 Å from the plane, towards the TaN", "such_places_per_nm2": 13.55, "r²SCAN": {"nearest_site_of_the_clean_cell_A": 1.59, "guest_to_neighbours_A": {"N": [1.51, 1.53, 1.54], "Cu": [2.06, 2.28]}, "guest_Voronoi_volume_A3": 6.2, "largest_move_of_the_host_A": 0.51, "guest_Bader_charge_e": 1.82, "segregation_energy_eV": -1.22}}, {"form": "interstitial, 0.1 Å from the plane, towards the TaN", "such_places_per_nm2": 13.55, "r²SCAN": {"nearest_site_of_the_clean_cell_A": 1.6, "guest_to_neighbours_A": {"N": [1.46, 1.47], "Cu": [2.01, 2.02, 2.05]}, "guest_Voronoi_volume_A3": 6.6, "largest_move_of_the_host_A": 0.44, "guest_Bader_charge_e": 1.43, "segregation_energy_eV": -0.61}}, {"form": "interstitial, 0.2 Å from the plane, towards the TaN", "such_places_per_nm2": 13.55, "r²SCAN": {"nearest_site_of_the_clean_cell_A": 1.32, "guest_to_neighbours_A": {"N": [1.57, 1.58, 1.62], "Cu": [1.97, 2.06, 2.32], "Ta": [2.08]}, "guest_Voronoi_volume_A3": 5.9, "largest_move_of_the_host_A": 0.69, "guest_Bader_charge_e": 1.52, "segregation_energy_eV": -0.55}}, {"form": "interstitial, 0.2 Å from the plane, towards the TaN", "such_places_per_nm2": 13.55, "r²SCAN": {"nearest_site_of_the_clean_cell_A": 1.58, "guest_to_neighbours_A": {"N": [1.45, 1.46], "Cu": [2.0, 2.01, 2.07]}, "guest_Voronoi_volume_A3": 6.6, "largest_move_of_the_host_A": 0.38, "guest_Bader_charge_e": 1.47, "segregation_energy_eV": -0.55}}, {"form": "in place of Cu, 2.5 Å from the plane (the roomiest site)", "such_places_per_nm2": 4.52, "r²SCAN": {"site_without_the_guest": {"neighbours": "12 Cu at a mean 2.54 Å", "Voronoi_volume_A3": 11.5}, "guest_off_that_site_A": 0.65, "guest_to_neighbours_A": {"Cu": [2.14, 2.16, 2.17, 2.18, 2.19, 2.35, 2.46, 2.5]}, "guest_Voronoi_volume_A3": 10.1, "largest_move_of_the_host_A": 0.46, "guest_Bader_charge_e": -0.3, "segregation_energy_eV": 0.21}}], "lowest_form": {"segregation_energy_eV": {"r²SCAN": -1.67, "PBEsol": -1.54, "RPBE": -1.35}, "agreement": "The methods agree on the sign. In r²SCAN, PBEsol and RPBE the interface binds the guest. They span 0.32 eV, or 19% of the largest."}, "cohesion": {"method": "The cell is parted between its two materials by 13 Å of vacuum, with a dipole correction, and relaxed. The change in the work of separation is the guest's energy on the faces less that in its lowest form at the interface (Rice and Wang's measure), so a positive one strengthens it and a negative one embrittles it. This is ideal brittle parting, with no plasticity, and it matters only as far as the guest gathers there. r²SCAN relaxed 6 of the potential's forms on the faces. The two materials stay joined at the cell's second interface.", "lab_check": "This sort missed its lab check, of the sign of a guest's effect on adhesion. With the guest in the lowest form that counted on either face, r²SCAN (in some cases r²SCAN+rVV10) had the right sign in 12 of 13 cases where it lowers a measured adhesion, and in 6 of 11 where it raises one (3 of 11 before we found values on oxides' faces unsound, and stopped counting them). With the guest kept on the wire's face those were 9 of 13 and 9 of 11. Most of the measurements are loose, and a bare face can be far more reactive than a real one.", "doubts": ["Some of these results are doubtful; see the notes after them."], "with_the_guest_on_the_face_of_the_wire": {"form": "added, 0.5 Å beneath the outermost plane of the face of Cu", "r²SCAN": {"guest_to_neighbours_A": {"Cu": [1.9, 2.03, 2.05, 2.08, 2.08]}, "guest_Voronoi_volume_A3": 8.7, "largest_move_of_the_host_A": 1.12, "guest_Bader_charge_e": -0.23, "change_in_work_function_eV": -0.19, "segregation_energy_eV": -0.36}, "change_in_work_of_separation_eV_per_guest": {"r²SCAN": 1.31, "PBEsol": 1.18, "RPBE": 1.15}, "at_this_coverage": {"r²SCAN": {"J_m2": 0.32, "percent_of_the_clean_work": 13.3}}, "agreement": "The methods agree on the sign. In r²SCAN, PBEsol and RPBE it raises the work of this parting, which isn't the easiest. They span 0.16 eV, or 12% of the largest."}, "with_the_guest_on_the_face_of_the_other_material": {"form": "added, 0.5 Å beyond the outermost plane of the face of TaN", "r²SCAN": {"guest_to_neighbours_A": {"N": [1.48, 1.48, 1.48]}, "largest_move_of_the_host_A": 0.29, "guest_Bader_charge_e": 2.19, "change_in_work_function_eV": -0.18, "segregation_energy_eV": -2.97}, "change_in_work_of_separation_eV_per_guest": {"r²SCAN": -1.3, "PBEsol": -1.43, "RPBE": -0.97}, "at_this_coverage": {"r²SCAN": {"J_m2": -0.31, "percent_of_the_clean_work": -13.2}}, "agreement": "The methods agree on the sign. In r²SCAN, PBEsol and RPBE it lowers the work of separation of the interface. They span 0.46 eV, or 32% of the largest."}, "notes_on_the_results": {"doubts": ["So its faces are metastable, and the value of a guest that disturbs them is unsure by up to about 1.1 eV."]}}, "structure": {"about": "The lowest form at the interface, relaxed in r²SCAN, in Å, from the guest outwards. The interface is normal to z.", "cell": [[7.585, 4.379, 0.0], [-7.585, 4.379, 0.0], [0.0, 0.0, 23.935]], "atoms": "B 0.00 0.00 0.00; N 1.49 0.02 0.21; N -0.76 -1.28 0.20; N -0.75 1.30 0.32; Ta 0.85 -1.48 1.65; Cu -0.90 1.57 -1.56; Ta 0.87 1.52 1.65; Ta -1.75 0.01 1.65; Cu -2.15 -0.62 -1.35; Cu 1.64 1.58 -1.35; Cu 2.86 -0.60 -1.28; Cu -0.89 -2.79 -1.27; N 1.66 -2.88 0.43; N 1.66 2.95 0.32; N -3.39 0.03 0.33; N 1.67 0.02 3.09; N -0.86 -1.44 3.09; N -0.86 1.48 3.08; Cu -0.88 0.06 -3.43; Cu 1.62 -2.81 -1.44; Ta 3.35 0.02 1.58; Ta -1.70 -2.89 1.58; Cu 1.63 0.09 -3.34; Ta -1.69 2.93 1.56; Cu 0.40 3.77 -1.23; Cu 0.37 -2.10 -3.38; Cu -3.47 1.55 -1.25; Cu 0.40 2.30 -3.42; N 4.18 -1.43 0.30; N 4.20 1.49 0.41; Cu -2.13 -2.09 -3.39; N 1.67 -2.90 3.09; N 1.67 2.95 3.08; N -3.40 0.03 3.08; Cu -2.19 2.28 -3.41; Cu 4.19 1.53 -1.46; Ta -4.23 -1.44 1.57; Ta -4.22 1.50 1.57; Cu -3.42 0.10 -3.33; Ta 0.83 -1.44 4.51; Ta 0.83 1.49 4.51; Ta -1.70 0.02 4.51; Cu -4.64 -0.68 -1.23; Cu 2.90 -2.08 -3.37; Cu 2.91 2.28 -3.39; Cu 4.17 0.06 -3.37; N 4.21 -1.43 3.05; N 4.20 1.47 3.06; Cu 0.39 0.81 -5.44; Ta 3.36 0.02 4.49; Ta -1.70 -2.90 4.49; Cu 5.45 -0.67 -1.24; Ta -1.70 2.94 4.49; Cu -0.88 -1.39 -5.45; Cu 1.64 -1.38 -5.42; Cu -2.16 0.80 -5.45; N 1.67 0.03 5.92; N -0.86 -1.44 5.92; N -0.86 1.49 5.91; Cu 2.91 0.81 -5.43; Cu -0.89 3.00 -5.43; Ta -4.23 -1.44 4.50; Ta -4.23 1.49 4.50; Cu 1.65 3.00 -5.45; Cu 0.38 -3.59 -5.42; Cu -3.41 -1.38 -5.43; N 6.73 0.04 0.31; N 1.67 -2.90 5.91; Cu -5.93 0.08 -3.36; N 1.67 2.95 5.92; N -3.39 0.03 5.92; Ta -6.78 0.02 1.58; Cu 4.17 -1.38 -5.45; Cu -4.67 0.81 -5.42; N 6.71 0.02 3.05; N 4.20 -1.43 5.91; N 4.20 1.48 5.91; Cu 6.70 0.09 -3.30; Cu 0.39 -0.67 -7.49; Ta 0.82 -1.43 7.41; Ta 0.83 1.49 7.41; Ta -1.71 0.02 7.41; Cu -0.88 1.52 -7.50; Cu 5.44 0.79 -5.42; Cu -2.14 -0.67 -7.49; Cu 1.65 1.53 -7.49; Cu -0.88 -2.86 -7.48; Cu 2.91 -0.67 -7.49; Ta -6.76 0.02 4.50; Ta 3.35 0.02 7.41; Ta -1.70 -2.89 7.41; Ta -1.71 2.95 7.41; Cu 1.65 -2.86 -7.48; Cu 0.39 3.71 -7.49; Cu -3.41 1.52 -7.50; Ta -4.24 -1.43 7.41; Ta -4.23 1.49 7.41; Cu 4.18 1.52 -7.49; N -0.86 1.49 8.55; N -0.86 -1.43 8.66; N 1.67 0.03 8.67; Cu -4.67 -0.66 -7.49; N 6.72 0.02 5.91; N 1.67 -2.89 8.55; Cu 5.44 -0.67 -7.49; N 1.67 2.95 8.66; N -3.39 0.03 8.67; Cu -0.88 0.04 -9.55; N 4.19 1.49 8.55; Cu 1.65 0.05 -9.53; N 4.19 -1.43 8.66; Cu 0.39 -2.13 -9.55; Cu 0.40 2.24 -9.55; Cu -2.13 -2.14 -9.55; Ta -6.76 0.02 7.41; Cu -2.14 2.24 -9.56; Cu -3.40 0.05 -9.53; Cu 2.92 -2.14 -9.55; Cu 2.92 2.25 -9.55; Cu 0.43 -0.75 10.22; Cu 4.18 0.04 -9.55; Cu 1.61 1.49 10.22; Cu -2.10 -0.66 10.22; Cu -0.86 1.49 10.43; Cu 2.96 -0.66 10.22; Cu -0.92 -2.89 10.22; Cu 0.43 3.72 10.22; Cu -3.45 1.49 10.22; Cu 1.67 -2.89 10.43; N 6.72 0.03 8.67; Cu -5.93 0.05 -9.55; Cu -4.63 -0.75 10.22; Cu 4.19 1.49 10.43; Cu 0.40 0.75 -11.59; Cu 5.48 -0.75 10.22; Cu 6.71 0.05 -9.53; Cu -0.87 -1.42 -11.66; Cu 1.67 -1.41 -11.59; Cu -2.16 0.77 -11.59; Cu 2.90 0.77 -11.59; Cu -0.85 2.97 -11.59; Cu 1.66 2.96 -11.66; Cu 0.37 -3.60 -11.59; Cu -3.38 -1.40 -11.59; Cu 4.19 -1.42 -11.66; Cu -4.65 0.75 -11.59; Cu 5.46 0.75 -11.59"}, "run_times": ["relaxations with the learned potential PET-MAD, which propose the guest's sites, 4 runs (108 to 147 atoms): 211 to 313 s each on 16 vCPUs (AMD EPYC, Intel Xeon).", "r²SCAN relaxation, 17 runs (108 to 148 atoms): 95 to 2,069 s each on 8 vCPUs (AMD EPYC, Intel Xeon).", "r²SCAN single point, with a search for lower electronic states, in the DFT code, 2 runs (108 to 147 atoms): 36 to 69 s each on one H200.", "r²SCAN single point, with a search for lower electronic states, in the DFT code, 9 runs (108 to 148 atoms): 643 to 2,783 s each on 16 vCPUs (AMD EPYC 9755, Intel Xeon).", "PBEsol stresses of the perfect crystal, for its lattice, in the DFT code (1 atoms): 4 s on 16 vCPUs (AMD EPYC).", "PBEsol single point, with a search for lower electronic states, in the DFT code (109 atoms): 286 s on 16 vCPUs (Intel Xeon).", "PBEsol single point, with a search for lower electronic states, in the DFT code, 3 runs (108 to 147 atoms): 22 to 58 s each on one H200.", "RPBE stresses of the perfect crystal, for its lattice, in the DFT code (1 atoms): 5 s on 16 vCPUs (AMD EPYC).", "RPBE single point, with a search for lower electronic states, in the DFT code (109 atoms): 527 s on 16 vCPUs (Intel Xeon).", "RPBE single point, with a search for lower electronic states, in the DFT code, 5 runs (108 to 148 atoms): 30 to 112 s each on one H100.", "PBEsol single point, with a search for lower electronic states, in the DFT code, 4 runs (147 to 148 atoms): 44 to 60 s each on one H100.", "RPBE single point, with a search for lower electronic states, in the DFT code, 2 runs (147 atoms): 35 to 98 s each on one H200.", "r²SCAN relaxation, in which at least one calculation stopped for want of memory: 234 s on 8 vCPUs (AMD EPYC).", "r²SCAN relaxation (147 atoms): 21 s on one H200.", "r²SCAN relaxation, 9 runs (147 to 148 atoms): 20 to 34 s each on one H100.", "r²SCAN single point, with a search for lower electronic states, in the DFT code, 4 runs (147 to 148 atoms): 160 to 193 s each on one H100."]}